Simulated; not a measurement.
{"formula": "Ca2Cu5Ga4", "space_group": "Fmmm", "property": "orbital make-up of the electronic states", "method": {"name": "r²SCAN, with Löwdin's projections of the states", "program": "our DFT code", "known_error": "In our tests on 61 crystals, our DFT code and VASP agreed within 0.05 eV on a centre and 1 point on a share nine times in ten, but another choice of orbitals often changes a share by 10 to 60% of itself, and typically moves a centre by 0.1 eV, or by 0.3 for an early metal's d and 0.7 for a metal's p."}, "notes": ["Our DFT code projects the states on free atoms' orbitals, made orthogonal by Löwdin's method, and our own script averages over energy, so counts and shares are approximate.", "A shell's centre is the mean energy of the middle 80% of its filled states, over all its element's atoms, and its marks are the means around their 10% and 90% points. Its count includes its share of the bonds, so a formally empty shell has one too.", "Energies are from the Fermi level, and states are counted down to −12 eV, or −17 for Ga 4s and Ga 4p. A shell may have gaps between its marks, so its centre is a mean and needn't be a level. Weight in a distant band can pull a mark far out, and the centre too.", "Densities of states are of both spins, and are converged to about 5%, except beside narrow peaks and in dips. Those at the Fermi level are averaged over about 0.1 eV, so beside a steep edge they take in its tail.", "The rest of the states lies in shells that aren't named, such as most elements' outer s, or in no orbital, as between the atoms. Most metals' empty p shells aren't projected on, so their neighbours' counts and shares take in part of that weight.", "The empty d shell of Ca is projected on for the shares, and not for the counts.", "The d shell of Ca is wide enough to take in part of the neighbours' states, so its weight at the Fermi level can be too high."], "values": {"filled_shells": {"Cu 3d": {"electrons_per_atom": 9.7, "centre_eV": -3.39, "lower_mark_eV": -4.3, "upper_mark_eV": -2.5}, "Ga 4s": {"electrons_per_atom": 1.4, "centre_eV": -6.66, "lower_mark_eV": -9.2, "upper_mark_eV": -1.7}, "Ga 4p": {"electrons_per_atom": 2.8, "centre_eV": -3.03, "lower_mark_eV": -6.7, "upper_mark_eV": -0.5}}, "states_at_the_fermi_level_per_eV_per_atom": 0.37, "mean_states_per_eV_per_atom_in_ranges_from_the_fermi_level": {"−1.5 to 0 eV": 0.38, "−0.3 to 0 eV": 0.37, "0 to 0.3 eV": 0.35, "0 to 1.5 eV": 0.35}, "shares_at_the_fermi_level_percent": {"Ga 4p": 44, "Ca 3d": 20, "Cu 3d": 11, "Ga 4s": 6, "the rest": 19}, "states_at_the_fermi_level_per_eV_per_atom_of_its_element": {"Ca 3d": 0.41, "Cu 3d": 0.091, "Ga 4s": 0.064, "Ga 4p": 0.45}}, "structure": {"cell": {"a": 5.338, "b": 9.272, "c": 15.175}, "sites": [["Ca", "8i", 0, 0, 0.3573], ["Cu", "4a", 0, 0, 0], ["Cu", "8e", 0.25, 0.25, 0], ["Cu", "8f", 0.25, 0.25, 0.25], ["Ga", "16m", 0, 0.1579, 0.1278]], "relaxed_in": "r²SCAN", "starting_structure": "a calculated one from the Alexandria database"}, "ground_state": {"method": "r²SCAN", "program": "our DFT code", "energy_above_hull_meV_per_atom": 45, "magnetic_order": "none"}, "notes_on_the_results": {"notes": ["Within 1.5 eV of the Fermi level the density of states, per eV and atom and averaged over about 0.1 eV, is highest (0.52) at +1.00 eV. Within 1.5 eV of the Fermi level it is lowest (0.29) at +0.65 eV."]}, "run_times": {"this_property": ["Our DFT code, r²SCAN single point with density of states, 2 runs (11 atoms, 8×8×8 k-mesh, 15×15×15 k-mesh for the density of states): 36 to 44 s each on 16 vCPUs (AMD EPYC).", "Of these, the runs added for the analysis of the shells (methods run: r²SCAN) used 9.6 vCPU-minutes.", "Of these, the runs added for the analysis of the Fermi level (methods run: r²SCAN) used 12 vCPU-minutes.", "A calculation may also rest on runs that weren't added for it."]}}